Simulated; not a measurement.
{"formula": "Ba2TiSe2S2", "space_group": "I4/mmm", "property": "Seebeck coefficient against doping and temperature", "of": {"carriers": "holes"}, "method": {"name": "Boltzmann equation at a constant relaxation time, on r²SCAN's bands with spin–orbit coupling and without rVV10", "program": "The DFT code and BoltzTraP2 26.3.1", "known_error": "In our tests on six undoped semimetals at 300 K, it had the wrong sign in four, and missed the measured coefficients by 9 to 177 μV/K. In later tests with the DFT code on ScAs and WSi₂, whose bands overlap by over 1 eV, it had the right signs, and missed their small coefficients by up to 7 μV/K. In our tests on 18 doped crystals with gaps under 1 eV in r²SCAN, it missed 76 measured coefficients by 24 μV/K in the median, and nine in ten by under 100. Our checks add no k-points between the lines that a note describes, so a value can occasionally be off by several times what they show, above all where many bands cross near an edge, as in a supercell."}, "notes": ["Each mass is that of one parabolic band with as many holes and the same conductivity or Seebeck coefficient. Those are of the holes alone, and count the undoped crystal's own among them.", "The values without an axis are for grains of all orientations side by side.", "While one sign of carrier conducts, the coefficient depends on how the relaxation time changes with energy, and not on its length. The second set of values has scattering in proportion to the density of states, which in doped crystals missed measurements by more, nearly always falling short, and sometimes had the wrong sign. Among undoped semimetals it had the measured sign in CoSi, NbP, NbAs, TaAs and ScAs, but on r²SCAN's bands not in Fe₂VAl.", "Doping only moves the Fermi level in the static crystal's bands, which is crude at 10²¹ per cm³. Phonon drag and polarons are left out, and whether the crystal can be so doped or so heated isn't calculated."], "caution": "Some of these results are doubtful; see the notes after them.", "structure": {"cell": {"a": 4.782, "c": 16.252}, "sites": [["Ba", "4e", 0, 0, 0.3616], ["Ti", "2a", 0, 0, 0], ["Se", "4e", 0, 0, 0.1615], ["S", "4c", 0, 0.5, 0]], "relaxed_in": "r²SCAN+rVV10", "starting_structure": "a guess, made by putting other elements into another crystal's structure, and relaxing or resizing it with learned potentials"}, "values": {"net_doping_per_cm3": [1e+18, 1e+19, 1e+20, 1e+21], "seebeck_coefficient_microvolt_per_K": {"300 K": [-66, -38, 97, 78], "600 K": [-48, -38, 69, 128], "900 K": [-37, -32, 20, 149]}, "seebeck_coefficient_with_scattering_by_density_of_states_microvolt_per_K": {"300 K": [-100, -91, 16, -18], "600 K": [-105, -106, -88, -15], "900 K": [-99, -100, -108, -58]}, "seebeck_coefficient_by_axis_microvolt_per_K": {"a": {"300 K": [-145, -140, 82, 102], "600 K": [-108, -104, -9, 158], "900 K": [-81, -78, -40, 165]}, "c": {"300 K": [224, 204, 105, 48], "600 K": [253, 245, 185, 87], "900 K": [276, 271, 235, 122]}}, "conductivity_over_relaxation_time_1e18_per_ohm_m_s": {"300 K": [2.4, 2.3, 3.8, 24], "600 K": [5.5, 5.3, 5.3, 22], "900 K": [9.3, 9.2, 8.6, 20]}, "conductivity_over_relaxation_time_by_axis_1e18_per_ohm_m_s": {"a": {"300 K": [2.9, 2.4, 1.9, 20], "600 K": [6.9, 6.5, 4.8, 19], "900 K": [12, 12, 10, 18]}, "c": {"300 K": [1.6, 2.0, 7.7, 32], "600 K": [2.8, 3.0, 6.4, 28], "900 K": [3.4, 3.6, 5.6, 23]}}, "undoped_seebeck_coefficient_microvolt_per_K": {"300 K": -69, "600 K": -49, "900 K": -37}, "undoped_seebeck_coefficient_with_scattering_by_density_of_states_microvolt_per_K": {"300 K": -101, "600 K": -105, "900 K": -98}, "undoped_seebeck_coefficient_by_axis_microvolt_per_K": {"a": {"300 K": -145, "600 K": -108, "900 K": -81}, "c": {"300 K": 227, "600 K": 254, "900 K": 276}}, "undoped_conductivity_over_relaxation_time_1e18_per_ohm_m_s": {"300 K": 2.5, "600 K": 5.5, "900 K": 9.3}, "undoped_conductivity_over_relaxation_time_by_axis_1e18_per_ohm_m_s": {"a": {"300 K": 2.9, "600 K": 6.9, "900 K": 12}, "c": {"300 K": 1.5, "600 K": 2.7, "900 K": 3.4}}, "undoped_carriers_of_each_sign_per_cm3": {"300 K": 1.7e+19, "600 K": 4.6e+19, "900 K": 9.4e+19}, "fermi_level_below_the_valence_band_top_eV": {"300 K": [0.0, 0.01, 0.08, 0.24], "600 K": [-0.02, -0.01, 0.04, 0.21], "900 K": [-0.06, -0.05, -0.01, 0.17]}, "conductivity_mass_in_electron_masses": {"300 K": [0.67, 0.68, 0.77, 1.2], "600 K": [0.89, 0.89, 0.94, 1.3], "900 K": [1.2, 1.2, 1.2, 1.5]}, "seebeck_mass_in_electron_masses": {"300 K": [0.83, 0.84, 0.95, 2.7], "600 K": [1.3, 1.3, 1.4, 2.5], "900 K": [1.8, 1.8, 1.9, 2.4]}, "highest_power_factor_over_relaxation_time_1e10_W_per_m_K2_s": {"300 K": 15, "600 K": 36, "900 K": 44}, "doping_at_that_power_factor_per_cm3": {"300 K": 1e+21, "600 K": 1e+21, "900 K": 1e+21}, "seebeck_coefficient_at_that_power_factor_microvolt_per_K": {"300 K": 78, "600 K": 128, "900 K": 149}, "overlap_of_these_bands_eV": 0.01}, "ground_state": {"method": "r²SCAN+rVV10", "program": "dft", "energy_above_hull_meV_per_atom": 0, "magnetic_order": "none"}, "notes_on_the_results": {"notes": ["The undoped crystal's own electrons and holes change the coefficient by 10 μV/K or more up to 10²⁰ per cm³ at 300 K, up to 10²⁰ at 600 K and up to 10²¹ at 900 K, and the second set's often at heavier doping and lower temperature too. Those values, of which some even have their sign reversed, hang on the overlap, and on giving electrons and holes the same relaxation time. r²SCAN can close a real gap. HSE06 gives these bands a gap of 0.36 eV.", "The bands have next to no gap or overlap, against a gap of 0.06 eV without spin–orbit coupling. A narrow gap or an overlap can change much with the method, and these results with it.", "Within 0.3 eV of their top, the valence bands have maxima at Γ (one valley), at Γ (one valley, 0.10 eV lower), at the zone-boundary point k = (0.5, 0.5, 0.5) (2 valleys, 0.20 eV lower), at the zone-boundary point k = (0.5, 0.5, 0) (2 valleys, 0.24 eV lower) and further off at other points. Here k is in the reciprocal axes of the conventional cell. Valleys with a barrier of under 15 meV between them count as one. Where two bands cross, the interpolation can make the crossing look like a valley.", "The sums count the calculated bands' states within 1.2 eV of the band edges, with BoltzTraP2's limit on the Fermi function's argument (fd._FD_XMAX) set to 60. For the second set, our script finds the mean squared velocity at each energy in bins of 0.005 meV, on up to eight randomly shifted k-meshes.", "BoltzTraP2 interpolated the bands from 330 k-points that symmetry leaves distinct, and misses further points near the edges by about 1 meV. The crystal's lattice planes lie up to 8.1 Å apart, so each k-point near a band edge was put on a line of 12 across the zone, at right angles to those planes. As a check, the sums were repeated with lines of half as many, and with a Fourier series that is smoother from one line to the next, and on a coarser mesh of the interpolated bands, each time with other random shifts. That changes the given tables of Seebeck coefficients and conductivities by 4% or less, with a coefficient's size taken as at least 86 μV/K and at most 500.", "The undoped values hang on the overlap, and the coefficient above all on the assumption that electrons and holes have the same relaxation time.", "The highest power factor is sought among the dopings of 10¹⁷ to 10²¹ per cm³ that give the coefficient the carriers' own sign, and leave the Fermi level within 0.5 eV of the overlap. At 300, 600 and 900 K it is still rising at one of those limits. At 300 K its coefficient is under 100 μV/K in size, so the carriers' own conduction of heat would leave a poor thermoelectric.", "The remaining notes are on the crystal's structure and ground state.", "In r²SCAN+rVV10, a gap as narrow as this crystal's is often half the real one, or less."]}, "run_times": {"this_property": ["r²SCAN single point, 2 runs (7 atoms): 7 s (75 k-points) and 15 s (512 k-points) on 4 vCPUs (AMD EPYC).", "r²SCAN single point with band energies, 2 runs (7 atoms, 243 k-points): 12 s (bands at 13 k-points) and 24 s (bands at 127 k-points) on 4 vCPUs (AMD EPYC).", "r²SCAN+SOC single point with band energies, 4 runs (7 atoms, 288 k-points): from 9 s (bands at 30 k-points) to 21 s (bands at 61 k-points) on 16 vCPUs, summing to 64 s.", "r²SCAN+SOC single point with band energies (7 atoms, 288 k-points, bands at 170 k-points): 3.1 min on 4 vCPUs (Intel Xeon).", "BoltzTraP2, band interpolation and Boltzmann transport, 4 runs (7 atoms, 7 bands): from 9 s to 26 s (both of those: 330 irreducible k-points) on 4 vCPUs (Intel Xeon), summing to 69 s.", "BoltzTraP2, band interpolation and search for valleys (7 atoms, 7 bands, 166 irreducible k-points): 5 s on 4 vCPUs (AMD EPYC).", "Together these used 38 vCPU-minutes."]}}